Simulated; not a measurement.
{"formula": "Hf2Ir", "space_group": "Fd-3m", "property": "phonon spectrum", "method": {"name": "harmonic phonons by finite displacements in r²SCAN", "program": "Our DFT code for the forces and phonopy 4.13 for the interpolation, with our own scripts for the force constants and sums", "known_error": "In our tests of r²SCAN, 11 of 136 crystals with a measured structure had an imaginary mode, and in 7 crystals whose lowest mode was at 20i to 73i cm⁻¹, VASP's lay within 9 cm⁻¹ of it."}, "notes": ["The force constants are from frozen waves at 3 distinct wavevectors, on a superlattice that is at least 17 Å across.", "The electrons are smeared by 0.15 eV, which weakens any anomaly that comes from the Fermi surface.", "The zone's boundary is listed only where a wave doubles the cell.", "In a metal an imaginary mode can depend on the functional: in our test on a compound without moments, one of about 70i cm⁻¹ in r²SCAN was a real 75 in PBEsol.", "The k-points can move a metal's low modes far: in our tests a denser mesh raised one by half in one metal, and made a large imaginary one real in another.", "The dispersion's lines are in the reciprocal axes of the conventional cell, and run from Γ up to the wave that doubles the primitive cell. A point with * is interpolated, which is least sure for the lowest branches, and can make a real mode imaginary.", "A negative frequency is an imaginary one.", "The values leave out spin–orbit coupling."], "caution": "Some of these results are doubtful; see the notes after them.", "values": {"has_imaginary_modes": true, "most_imaginary_frequency_cm-1": -42, "most_imaginary_at": "Γ", "highest_frequency_cm-1": 174, "optical_frequencies_at_gamma_cm-1": [-42, -27, -27, -27, 49, 49, 76, 76, 77, 77, 77, 81, 81, 81, 82, 82, 82, 85, 85, 87, 87, 87, 94, 94, 94, 94, 94, 94, 98, 98, 98, 112, 114, 114, 114, 117, 117, 120, 120, 120, 120, 120, 120, 122, 122, 122, 124, 130, 130, 130, 132, 140, 146, 146, 146, 146, 146, 146, 154, 154, 154, 156, 156, 163, 163, 163, 163, 163, 163], "frequencies_at_zone_boundary_cm-1": {"X": [-40, -40, 15, 15, 42, 42, 56, 56, 59, 59, 60, 60, 77, 77, 79, 79, 80, 80, 82, 82, 83, 83, 90, 90, 90, 90, 93, 93, 96, 96, 100, 100, 104, 104, 108, 108, 112, 112, 115, 115, 116, 116, 116, 116, 118, 118, 124, 124, 124, 124, 126, 126, 129, 129, 136, 136, 138, 138, 146, 146, 146, 146, 153, 153, 154, 154, 166, 166, 166, 166, 174, 174], "L": [-34, -33, -33, 40, 40, 43, 43, 45, 63, 70, 75, 75, 75, 76, 76, 76, 76, 82, 82, 84, 84, 84, 85, 85, 88, 88, 94, 94, 95, 98, 98, 100, 103, 105, 105, 111, 112, 112, 113, 114, 114, 115, 118, 118, 120, 120, 120, 123, 125, 125, 126, 127, 127, 130, 135, 135, 138, 141, 150, 150, 150, 150, 151, 153, 158, 159, 159, 163, 163, 167, 172, 172]}, "dispersion_cm-1": {"(ζ, 0, 0)": {"ζ = 0": [-42, -27, -27, -27, 0, 0, 0, 49, 49, 76, 76, 77, 77, 77, 81, 81, 81, 82, 82, 82, 85, 85, 87, 87, 87, 94, 94, 94, 94, 94, 94, 98, 98, 98, 111, 114, 114, 114, 117, 117, 120, 120, 120, 120, 120, 120, 122, 122, 122, 124, 130, 130, 130, 132, 140, 146, 146, 146, 146, 146, 146, 154, 154, 154, 156, 156, 163, 163, 163, 163, 163, 163], "ζ = 1/2*": [-33, -33, -31, 4, 24, 24, 49, 51, 55, 69, 71, 71, 75, 78, 80, 80, 80, 80, 81, 81, 82, 83, 83, 89, 89, 89, 90, 92, 99, 100, 101, 101, 104, 104, 108, 110, 110, 111, 114, 115, 116, 116, 118, 118, 118, 122, 123, 124, 124, 125, 126, 126, 133, 133, 133, 143, 143, 143, 146, 146, 148, 151, 152, 152, 154, 156, 164, 164, 165, 165, 170, 170], "ζ = 1": [-40, -40, 15, 15, 42, 42, 56, 56, 59, 59, 60, 60, 77, 77, 79, 79, 80, 80, 82, 82, 83, 83, 90, 90, 90, 90, 93, 93, 96, 96, 100, 100, 104, 104, 108, 108, 112, 112, 115, 115, 116, 116, 116, 116, 118, 118, 124, 124, 124, 124, 126, 126, 129, 129, 136, 136, 138, 138, 146, 146, 146, 146, 153, 153, 154, 154, 166, 166, 166, 166, 174, 174]}, "(ζ, ζ, 0)": {"ζ = 0": [-42, -27, -27, -27, 0, 0, 0, 49, 49, 76, 76, 77, 77, 77, 81, 81, 81, 82, 82, 82, 85, 85, 87, 87, 87, 94, 94, 94, 94, 94, 94, 98, 98, 98, 111, 114, 114, 114, 117, 117, 120, 120, 120, 120, 120, 120, 122, 122, 122, 124, 130, 130, 130, 132, 140, 146, 146, 146, 146, 146, 146, 154, 154, 154, 156, 156, 163, 163, 163, 163, 163, 163], "ζ = 1/2*": [-37, -33, -21, 16, 36, 37, 48, 53, 58, 70, 70, 72, 73, 75, 76, 78, 78, 80, 83, 84, 85, 85, 86, 88, 90, 91, 92, 93, 94, 97, 103, 104, 105, 107, 108, 109, 110, 111, 112, 113, 114, 114, 118, 119, 119, 119, 120, 123, 124, 125, 127, 129, 129, 131, 134, 140, 140, 140, 142, 145, 146, 150, 154, 156, 157, 158, 160, 162, 168, 169, 169, 171], "ζ = 1": [-40, -40, 15, 15, 42, 42, 56, 56, 59, 59, 60, 60, 77, 77, 79, 79, 80, 80, 82, 82, 83, 83, 90, 90, 90, 90, 93, 93, 96, 96, 100, 100, 104, 104, 108, 108, 112, 112, 115, 115, 116, 116, 116, 116, 118, 118, 124, 124, 124, 124, 126, 126, 129, 129, 136, 136, 138, 138, 146, 146, 146, 146, 153, 153, 154, 154, 166, 166, 166, 166, 174, 174]}, "(ζ, ζ, ζ)": {"ζ = 0": [-42, -27, -27, -27, 0, 0, 0, 49, 49, 76, 76, 77, 77, 77, 81, 81, 81, 82, 82, 82, 85, 85, 87, 87, 87, 94, 94, 94, 94, 94, 94, 98, 98, 98, 111, 114, 114, 114, 117, 117, 120, 120, 120, 120, 120, 120, 122, 122, 122, 124, 130, 130, 130, 132, 140, 146, 146, 146, 146, 146, 146, 154, 154, 154, 156, 156, 163, 163, 163, 163, 163, 163], "ζ = 1/4*": [-37, -30, -30, 9, 22, 22, 42, 50, 50, 74, 74, 76, 76, 77, 77, 80, 80, 81, 82, 82, 83, 83, 85, 88, 88, 90, 92, 92, 97, 97, 98, 98, 103, 103, 108, 111, 114, 114, 115, 115, 115, 116, 118, 118, 120, 120, 122, 123, 123, 126, 127, 129, 129, 134, 135, 143, 143, 144, 148, 148, 150, 150, 151, 153, 157, 157, 159, 163, 163, 166, 169, 169], "ζ = 1/2": [-34, -33, -33, 40, 40, 43, 43, 45, 63, 70, 75, 75, 75, 76, 76, 76, 76, 82, 82, 84, 84, 84, 85, 85, 88, 88, 94, 94, 95, 98, 98, 100, 103, 105, 105, 111, 112, 112, 113, 114, 114, 115, 118, 118, 120, 120, 120, 123, 125, 125, 126, 127, 127, 130, 135, 135, 138, 141, 150, 150, 150, 150, 151, 153, 158, 159, 159, 163, 163, 167, 172, 172]}}, "density_of_states": {"bin_width_cm-1": 10, "percent_of_modes": [0, 1, 1, 1, 2, 3, 3, 9, 11, 9, 7, 13, 10, 5, 7, 6, 6, 2], "percent_imaginary": 4.3}, "mean_frequency_cm-1": null, "zero_point_energy_meV_per_atom": null, "vibrational_entropy_J_per_K_mol_atoms": null, "isochoric_heat_capacity_J_per_K_mol_atoms": null}, "structure": {"origin_choice": 2, "cell": {"a": 12.346}, "sites": [["Hf", "16c", 0, 0, 0], ["Hf", "48f", 0.4379, 0.125, 0.125], ["Ir", "32e", 0.2225, 0.2225, 0.2225]], "relaxed_in": "r²SCAN", "starting_structure": "a calculated one from the Materials Cloud three-dimensional crystals database, as copied in the data set Massive Atomic Diversity"}, "ground_state": {"method": "r²SCAN", "program": "our DFT code", "energy_above_hull_meV_per_atom": 42, "magnetic_order": "none"}, "notes_on_the_results": {"notes": ["The imaginary modes weren't calculated again with more k-points, although too few can make one where the bands are steep.", "There are imaginary modes at 3 of the 3 wavevectors that were calculated. The lowest calculated mode is 42i cm⁻¹ at Γ. It has 55% of its kinetic energy on Ir and 45% on Hf. Hf moves furthest. So the crystal, as calculated, would distort at 0 K, unless zero-point motion prevents it. Heat can make such a structure stable, which harmonic phonons can't show.", "The sums over the modes don't count as values, since they need every mode to be real. With every imaginary mode, which is 4.3% of all, taken as a real one of the same size, the sums over the zone give a mean frequency of 106 cm⁻¹, a zero-point energy of 19.7 meV per atom, and at 298 K an entropy of 44.2 and a heat capacity of 24.3 J/(K·mol of atoms).", "The remaining notes are on the crystal's structure and ground state.", "The crystal lies 42 meV per atom above another structure of this formula, one from OQMD in space group Pnma."]}, "run_times": {"this_property": ["Our DFT code, r²SCAN single point (24 atoms, 6×6×6 k-mesh): 71 s on 4 vCPUs (Intel Xeon).", "Our DFT code, r²SCAN single point, 21 runs: from 89 s (24 atoms, 6×6×6 k-mesh) to 13 min (48 atoms, 108 k-points) on 16 vCPUs, summing to 2.8 h.", "phonopy, phonon spectrum and thermal properties from given force constants (24 atoms): 3 s on 4 vCPUs (Intel Xeon).", "phonopy, phonon density of states from given force constants (24 atoms): 1 s on 4 vCPUs (Intel Xeon).", "phonopy, phonon dispersion from given force constants (24 atoms): 1 s on 4 vCPUs (Intel Xeon).", "Together these used 44 vCPU-hours."]}}